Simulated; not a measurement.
{"material": "P6₃/mmc La(0001) on P4/mmm MnIr(110)", "family": "joints between two conductors", "design": {"substrate": "MnIr", "film": "La", "fit": 1}, "method": "Our DFT code. r²SCAN+rVV10 with PAW at 480 eV and a dipole correction, on two stoichiometric slabs that meet at one interface, in vacuum. Each slab is about 12 Å thick. The learned potential PET-MAD, with D3, thins the strained film, relaxes each slab's far face, and searches the placings of a few stored endings. It moves a magnetic metal, and some other magnets, only as a whole, and those thin as a usual metal does. For up to three pairs of endings, DFT then relaxes up to 6 Å on each side of the interface, with the rest of the film rigid, and the same atoms of each slab alone. The values are those of the pair with the highest work of separation less the cost of its two cuts, which is the potential's less what the bare slabs gain in DFT. The crystals were relaxed once beforehand in VASP's r²SCAN+rVV10, and PET-MAD ranked their faces.", "check_against_measurements": {"summary": "The works were compared with published values for 30 pairs. The 6 pairs of solid elements, whose values rest on estimated surface energies, were 0.27 J/m² off (root mean square), but the 24 of a metal on a carbide, nitride or boride, mostly measured as liquid drops and then raised by 28% (the median by which the solid metals' calculated surface energies exceed their liquids' measured surface tensions), were 1.3 J/m² too high on average, and their differences hardly beat predicting none (1.15 against 1.26 J/m²). The work functions of 41 faces, nearly all of elements, were 0.31 eV off, and 0.11 eV too low on average. Works between other compounds, and the distance, are unchecked. About a fifth of the library was added after this comparison: most of its magnets, ordered alloys and semimetals, every crystal of over 24 atoms, and those with Pr, Nd or a noble gas.", "properties": {"work of separation": {"bar": "missed, with an error in a change of 1.18 J/m², against a bar of 0.45 and 1.44 for predicting no change", "least_change_taken_as_resolved": "1.45 J/m²"}, "contact potential": {"bar": "missed, with an error in a change of 0.41 eV, against a bar of 0.30 and 0.82 for predicting no change", "least_change_taken_as_resolved": "0.45 eV"}}}, "no_result": "The electrons did not reach self-consistency.", "run_times": ["structure search with the learned potential PET-MAD and D3 (84 atoms): 122 s on 16 vCPUs (Intel Xeon).", "r²SCAN+rVV10 relaxation of a slab in our DFT code, 4 runs (60 to 84 atoms): 77 to 6,513 s each on 16 vCPUs (AMD EPYC, Intel Xeon).", "a step, with no result: 7,945 s on 60 vCPUs (AMD EPYC).", "r²SCAN+rVV10 relaxation of a slab in our DFT code (24 atoms): 350 s on 16 vCPUs (AMD EPYC).", "r²SCAN+rVV10 single point of a slab in our DFT code (24 atoms): 188 s on 16 vCPUs (Intel Xeon).", "r²SCAN+rVV10 single point of a slab in our DFT code (60 atoms): 100 s on 16 vCPUs (AMD EPYC)."]}